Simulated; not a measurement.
{"material": "amorphous Ba₀.₆Ti₀.₄O₁.₄ on 4H-SiC", "family": "amorphous insulators on GaN and silicon carbide", "design": {"channel": "4H-SiC", "host": "Ba", "guest": "Ti", "share": 0.4, "nitrogen": 0}, "what": "one periodic stack of amorphous Ba₀.₆Ti₀.₄O₁.₄ and 4H-SiC(0001), with two interfaces", "formula": "Ba22Ti15C120H24O64Si120", "method": "Quenched from the melt with the learned potential PET-MAD, and partly relaxed in r²SCAN with the channel's inner planes held. The barriers use this stack's line-up, HSE06 edges for the channel, and dielectric-dependent PBE0 edges for the vibrating glass. The channel is two mirrored halves, whose backs are capped with hydrogen and face each other across a gap.", "check_against_measurements": {"summary": "Barriers for holes were compared with 18 photoemission values from three groups, mostly of simple oxides on GaN. A change of insulator within one group's values was 0.63 eV off, against 1.03 eV for predicting no change, but among the metal oxides alone it was hardly better than predicting no change. Barriers for electrons failed the same check (1.6 eV off, no better than no change), and oxynitrides, the interface's own dipole and the other properties are unchecked.", "properties": {"barrier for holes": {"bar": "missed, with an error in a change of 0.63 eV, where 0.5 was allowed and predicting no change gives 1.03", "least_change_taken_as_resolved": "0.65 eV"}}, "failed": {"barrier for electrons": "an error in a change of 1.63 eV, against a bar of 0.50 and 1.60 for predicting no change"}}, "known_limit": "Against 12 measured cases on GaN and SiC, ten of this method's conduction edges were within about 0.8 eV, as often high as low. MgO's was about 3 eV too low, and that of an oxide of Al and Ti 1.5 eV too high. So a change in the barrier for electrons between insulators was no better than predicting none.", "caveats": ["By our own rule, a cell is partly crystallised if its cations' strongest Bragg peak is over half a perfect crystal's. Glassy ones have 0.15 to 0.4 of it, and some lie between.", "The hybrid's gaps of these glasses can miss those of real films by about 2 eV either way. Silica's is 9.9 eV against a measured 8.9 (Afanas'ev and Stesmans, 2000), and MgO's barriers on GaN are 2.3 eV for holes and 0.1 for electrons, against a measured 1.2 and 2.8 (Supardan and colleagues, 2019)."], "quench_ps": 13.8, "partly_crystallised": false, "strongest_bragg_peak_of_the_cations": 0.303, "barriers_ev": {"electrons": 0.389, "holes": 2.107}, "r2scan_gap_at_one_k_point_ev": 2.104, "largest_force_left_ev_angstrom": 0.189, "structure_from_learned_potential": {"lattice_angstrom": [[9.228, 5.328, 0.0], [-9.228, 5.328, 0.0], [0.0, 0.0, 48.453]], "sites_fractional": [["Si", 0.0004, 0.4996, 0.5643], ["Si", 0.166, 0.8333, 0.5665], ["Si", 0.0028, 0.0061, 0.5683], ["Si", 0.1671, 0.3398, 0.5674], ["Si", 0.3386, 0.6687, 0.5664], ["Si", 0.3309, 0.1695, 0.5645], ["Si", 0.4973, 0.4996, 0.565], ["Si", 0.6695, 0.8382, 0.5663], ["Si", 0.5027, 0.0015, 0.5645], ["Si", 0.6613, 0.3286, 0.5639], ["Si", 0.8328, 0.6664, 0.5654], ["Si", 0.8372, 0.173, 0.566], ["C", 0.1694, 0.6687, 0.5537], ["C", 0.3327, 0.0007, 0.553], ["C", 0.1662, 0.171, 0.5532], ["C", 0.3339, 0.5023, 0.5523], ["C", 0.5022, 0.8353, 0.5526], ["C", 0.4981, 0.3342, 0.5522], ["C", 0.6667, 0.6685, 0.5533], ["C", 0.8352, 0.0029, 0.5536], ["C", 0.6667, 0.1664, 0.5519], ["C", 0.8312, 0.4987, 0.5523], ["C", 0.0005, 0.835, 0.5539], ["C", 0.0022, 0.3364, 0.552], ["Si", 0.1674, 0.6671, 0.514], ["Si", 0.3327, 0.9998, 0.5137], ["Si", 0.166, 0.1675, 0.5141], ["Si", 0.333, 0.5002, 0.5137], ["Si", 0.5006, 0.8335, 0.5136], ["Si", 0.4993, 0.3335, 0.5132], ["Si", 0.6667, 0.6673, 0.5139], ["Si", 0.8339, 0.0004, 0.5143], ["Si", 0.6668, 0.1664, 0.5133], ["Si", 0.8329, 0.4997, 0.5134], ["Si", 0.0002, 0.834, 0.5143], ["Si", 0.0006, 0.3336, 0.5136], ["C", 0.1667, 0.5, 0.5007], ["C", 0.3333, 0.8333, 0.5007], ["C", 0.1667, 1.0, 0.5007], ["C", 0.3333, 0.3333, 0.5007], ["C", 0.5, 0.6667, 0.5007], ["C", 0.5, 0.1667, 0.5007], ["C", 0.6667, 0.5, 0.5007], ["C", 0.8333, 0.8333, 0.5007], ["C", 0.6667, 1.0, 0.5007], ["C", 0.8333, 0.3333, 0.5007], ["C", 0.0, 0.6667, 0.5007], ["C", 0.0, 0.1667, 0.5007], ["Si", 0.1667, 0.5, 0.4617], ["Si", 0.3333, 0.8333, 0.4617], ["Si", 0.1667, 1.0, 0.4617], ["Si", 0.3333, 0.3333, 0.4617], ["Si", 0.5, 0.6667, 0.4617], ["Si", 0.5, 0.1667, 0.4617], ["Si", 0.6667, 0.5, 0.4617], ["Si", 0.8333, 0.8333, 0.4617], ["Si", 0.6667, 1.0, 0.4617], ["Si", 0.8333, 0.3333, 0.4617], ["Si", 0.0, 0.6667, 0.4617], ["Si", 0.0, 0.1667, 0.4617], ["C", 0.1667, 0.6667, 0.4486], ["C", 0.3333, 0.0, 0.4486], ["C", 0.1667, 0.1667, 0.4486], ["C", 0.3333, 0.5, 0.4486], ["C", 0.5, 0.8333, 0.4486], ["C", 0.5, 0.3333, 0.4486], ["C", 0.6667, 0.6667, 0.4486], ["C", 0.8333, 0.0, 0.4486], ["C", 0.6667, 0.1667, 0.4486], ["C", 0.8333, 0.5, 0.4486], ["C", 0.0, 0.8333, 0.4486], ["C", 0.0, 0.3333, 0.4486], ["Si", 0.1667, 0.6667, 0.4097], ["Si", 0.3333, 0.0, 0.4097], ["Si", 0.1667, 0.1667, 0.4097], ["Si", 0.3333, 0.5, 0.4097], ["Si", 0.5, 0.8333, 0.4097], ["Si", 0.5, 0.3333, 0.4097], ["Si", 0.6667, 0.6667, 0.4097], ["Si", 0.8333, 0.0, 0.4097], ["Si", 0.6667, 0.1667, 0.4097], ["Si", 0.8333, 0.5, 0.4097], ["Si", 0.0, 0.8333, 0.4097], ["Si", 0.0, 0.3333, 0.4097], ["C", 1.0, 0.5, 0.3968], ["C", 0.1667, 0.8333, 0.3968], ["C", 0.0, 0.0, 0.3968], ["C", 0.1667, 0.3333, 0.3968], ["C", 0.3333, 0.6667, 0.3968], ["C", 0.3333, 0.1667, 0.3968], ["C", 0.5, 0.5, 0.3968], ["C", 0.6667, 0.8333, 0.3968], ["C", 0.5, 1.0, 0.3968], ["C", 0.6667, 0.3333, 0.3968], ["C", 0.8333, 0.6667, 0.3968], ["C", 0.8333, 0.1667, 0.3968], ["Si", 1.0, 0.5, 0.3577], ["Si", 0.1667, 0.8333, 0.3577], ["Si", 0.0, 0.0, 0.3577], ["Si", 0.1667, 0.3333, 0.3577], ["Si", 0.3333, 0.6667, 0.3577], ["Si", 0.3333, 0.1667, 0.3577], ["Si", 0.5, 0.5, 0.3577], ["Si", 0.6667, 0.8333, 0.3577], ["Si", 0.5, 1.0, 0.3577], ["Si", 0.6667, 0.3333, 0.3577], ["Si", 0.8333, 0.6667, 0.3577], ["Si", 0.8333, 0.1667, 0.3577], ["C", 0.1667, 0.6667, 0.3447], ["C", 0.3333, 0.0, 0.3447], ["C", 0.1667, 0.1667, 0.3447], ["C", 0.3333, 0.5, 0.3447], ["C", 0.5, 0.8333, 0.3447], ["C", 0.5, 0.3333, 0.3447], ["C", 0.6667, 0.6667, 0.3447], ["C", 0.8333, 0.0, 0.3447], ["C", 0.6667, 0.1667, 0.3447], ["C", 0.8333, 0.5, 0.3447], ["C", 0.0, 0.8333, 0.3447], ["C", 0.0, 0.3333, 0.3447], ["H", 0.1667, 0.6667, 0.3226], ["H", 0.3333, 0.0, 0.3226], ["H", 0.1667, 0.1667, 0.3226], ["H", 0.3333, 0.5, 0.3226], ["H", 0.5, 0.8333, 0.3226], ["H", 0.5, 0.3333, 0.3226], ["H", 0.6667, 0.6667, 0.3226], ["H", 0.8333, 0.0, 0.3226], ["H", 0.6667, 0.1667, 0.3226], ["H", 0.8333, 0.5, 0.3226], ["H", 0.0, 0.8333, 0.3226], ["H", 0.0, 0.3333, 0.3226], ["Si", 0.0014, 0.4995, 0.9979], ["Si", 0.1641, 0.8339, 0.997], ["Si", 0.0005, 1.0, 0.9992], ["Si", 0.1662, 0.3322, 0.9974], ["Si", 0.3343, 0.6666, 0.9977], ["Si", 0.3329, 0.1693, 0.0014], ["Si", 0.5, 0.501, 0.999], ["Si", 0.6653, 0.8336, 0.0117], ["Si", 0.4999, 0.0068, 0.0003], ["Si", 0.6702, 0.3394, 0.9997], ["Si", 0.8334, 0.6742, 0.9991], ["Si", 0.826, 0.1608, 0.9994], ["C", 0.1683, 0.6683, 0.0113], ["C", 0.3313, 0.9999, 0.0126], ["C", 0.1656, 0.1674, 0.0126], ["C", 0.3325, 0.5005, 0.0119], ["C", 0.4986, 0.8373, 0.0125], ["C", 0.5017, 0.3358, 0.013], ["C", 0.6646, 0.6658, 0.0143], ["C", 0.8344, 0.0001, 0.0142], ["C", 0.6657, 0.1701, 0.0132], ["C", 0.8353, 0.5051, 0.0118], ["C", 0.0011, 0.8354, 0.0127], ["C", 0.9973, 0.3297, 0.0115], ["Si", 0.1663, 0.6664, 0.0507], ["Si", 0.3324, 0.9998, 0.0517], ["Si", 0.1666, 0.167, 0.0516], ["Si", 0.3319, 0.4993, 0.0511], ["Si", 0.4979, 0.8339, 0.0528], ["Si", 0.5001, 0.3336, 0.0519], ["Si", 0.6665, 0.665, 0.0532], ["Si", 0.8354, 0.0015, 0.0532], ["Si", 0.6666, 0.1682, 0.052], ["Si", 0.8344, 0.5011, 0.0512], ["Si", 0.0011, 0.8336, 0.0514], ["Si", 0.9999, 0.3333, 0.0509], ["C", 0.1667, 0.5, 0.0648], ["C", 0.3333, 0.8333, 0.0648], ["C", 0.1667, 1.0, 0.0648], ["C", 0.3333, 0.3333, 0.0648], ["C", 0.5, 0.6667, 0.0648], ["C", 0.5, 0.1667, 0.0648], ["C", 0.6667, 0.5, 0.0648], ["C", 0.8333, 0.8333, 0.0648], ["C", 0.6667, 1.0, 0.0648], ["C", 0.8333, 0.3333, 0.0648], ["C", 0.0, 0.6667, 0.0648], ["C", 0.0, 0.1667, 0.0648], ["Si", 0.1667, 0.5, 0.1039], ["Si", 0.3333, 0.8333, 0.1039], ["Si", 0.1667, 1.0, 0.1039], ["Si", 0.3333, 0.3333, 0.1039], ["Si", 0.5, 0.6667, 0.1039], ["Si", 0.5, 0.1667, 0.1039], ["Si", 0.6667, 0.5, 0.1039], ["Si", 0.8333, 0.8333, 0.1039], ["Si", 0.6667, 1.0, 0.1039], ["Si", 0.8333, 0.3333, 0.1039], ["Si", 0.0, 0.6667, 0.1039], ["Si", 0.0, 0.1667, 0.1039], ["C", 0.1667, 0.6667, 0.1169], ["C", 0.3333, 0.0, 0.1169], ["C", 0.1667, 0.1667, 0.1169], ["C", 0.3333, 0.5, 0.1169], ["C", 0.5, 0.8333, 0.1169], ["C", 0.5, 0.3333, 0.1169], ["C", 0.6667, 0.6667, 0.1169], ["C", 0.8333, 0.0, 0.1169], ["C", 0.6667, 0.1667, 0.1169], ["C", 0.8333, 0.5, 0.1169], ["C", 0.0, 0.8333, 0.1169], ["C", 0.0, 0.3333, 0.1169], ["Si", 0.1667, 0.6667, 0.1559], ["Si", 0.3333, 0.0, 0.1559], ["Si", 0.1667, 0.1667, 0.1559], ["Si", 0.3333, 0.5, 0.1559], ["Si", 0.5, 0.8333, 0.1559], ["Si", 0.5, 0.3333, 0.1559], ["Si", 0.6667, 0.6667, 0.1559], ["Si", 0.8333, 0.0, 0.1559], ["Si", 0.6667, 0.1667, 0.1559], ["Si", 0.8333, 0.5, 0.1559], ["Si", 0.0, 0.8333, 0.1559], ["Si", 0.0, 0.3333, 0.1559], ["C", 1.0, 0.5, 0.1688], ["C", 0.1667, 0.8333, 0.1688], ["C", 0.0, 0.0, 0.1688], ["C", 0.1667, 0.3333, 0.1688], ["C", 0.3333, 0.6667, 0.1688], ["C", 0.3333, 0.1667, 0.1688], ["C", 0.5, 0.5, 0.1688], ["C", 0.6667, 0.8333, 0.1688], ["C", 0.5, 1.0, 0.1688], ["C", 0.6667, 0.3333, 0.1688], ["C", 0.8333, 0.6667, 0.1688], ["C", 0.8333, 0.1667, 0.1688], ["Si", 1.0, 0.5, 0.2079], ["Si", 0.1667, 0.8333, 0.2079], ["Si", 0.0, 0.0, 0.2079], ["Si", 0.1667, 0.3333, 0.2079], ["Si", 0.3333, 0.6667, 0.2079], ["Si", 0.3333, 0.1667, 0.2079], ["Si", 0.5, 0.5, 0.2079], ["Si", 0.6667, 0.8333, 0.2079], ["Si", 0.5, 1.0, 0.2079], ["Si", 0.6667, 0.3333, 0.2079], ["Si", 0.8333, 0.6667, 0.2079], ["Si", 0.8333, 0.1667, 0.2079], ["C", 0.1667, 0.6667, 0.2209], ["C", 0.3333, 0.0, 0.2209], ["C", 0.1667, 0.1667, 0.2209], ["C", 0.3333, 0.5, 0.2209], ["C", 0.5, 0.8333, 0.2209], ["C", 0.5, 0.3333, 0.2209], ["C", 0.6667, 0.6667, 0.2209], ["C", 0.8333, 0.0, 0.2209], ["C", 0.6667, 0.1667, 0.2209], ["C", 0.8333, 0.5, 0.2209], ["C", 0.0, 0.8333, 0.2209], ["C", 0.0, 0.3333, 0.2209], ["H", 0.1667, 0.6667, 0.243], ["H", 0.3333, 0.0, 0.243], ["H", 0.1667, 0.1667, 0.243], ["H", 0.3333, 0.5, 0.243], ["H", 0.5, 0.8333, 0.243], ["H", 0.5, 0.3333, 0.243], ["H", 0.6667, 0.6667, 0.243], ["H", 0.8333, 0.0, 0.243], ["H", 0.6667, 0.1667, 0.243], ["H", 0.8333, 0.5, 0.243], ["H", 0.0, 0.8333, 0.243], ["H", 0.0, 0.3333, 0.243], ["Ba", 0.9444, 0.0921, 0.8306], ["O", 0.8306, 0.6493, 0.5995], ["O", 0.0626, 0.7454, 0.6735], ["Ti", 0.2451, 0.4089, 0.8666], ["O", 0.24, 0.5865, 0.8627], ["O", 0.8738, 0.4648, 0.7864], ["Ti", 0.6742, 0.9597, 0.8826], ["Ba", 0.2557, 0.2856, 0.6398], ["O", 0.6496, 0.1208, 0.8734], ["Ba", 0.1574, 0.5751, 0.6408], ["O", 0.4339, 0.1418, 0.9157], ["O", 0.4178, 0.1137, 0.7904], ["O", 0.5192, 0.5123, 0.9664], ["O", 0.7009, 0.3986, 0.8473], ["O", 0.3632, 0.0452, 0.6496], ["O", 0.3426, 0.3308, 0.7599], ["O", 0.663, 0.66, 0.6432], ["O", 0.6871, 0.8918, 0.8492], ["O", 0.7723, 0.0688, 0.7899], ["O", 0.0809, 0.3784, 0.7417], ["Ba", 0.1454, 0.0757, 0.927], ["O", 0.6584, 0.8318, 0.6008], ["O", 0.3363, 0.1665, 0.5989], ["O", 0.3604, 0.685, 0.9647], ["O", 0.5762, 0.744, 0.7036], ["Ba", 0.7079, 0.0653, 0.6367], ["Ti", 0.8162, 0.4755, 0.6128], ["Ba", 0.1299, 0.472, 0.8009], ["O", 0.3178, 0.8958, 0.8477], ["Ba", 0.3335, 0.8341, 0.9262], ["Ti", 0.8486, 0.5181, 0.8198], ["Ti", 0.4993, 0.1812, 0.9499], ["O", 0.4953, 0.0202, 0.9658], ["O", 0.6201, 0.0435, 0.695], ["Ba", 0.315, 0.8989, 0.6984], ["O", 0.1526, 0.2947, 0.896], ["Ba", 0.7348, 0.5896, 0.7579], ["O", 0.6385, 0.7693, 0.771], ["Ba", 0.9258, 0.6153, 0.9311], ["O", 0.9178, 0.328, 0.8396], ["O", 0.2929, 0.0644, 0.7356], ["Ba", 0.789, 0.2526, 0.7522], ["O", 0.9902, 0.5038, 0.5984], ["Ba", 0.3684, 0.5016, 0.93], ["O", 0.1802, 0.8435, 0.6013], ["Ba", 0.153, 0.8576, 0.778], ["Ti", 0.9327, 0.6452, 0.7], ["O", 0.8187, 0.693, 0.9667], ["O", 0.7935, 0.1186, 0.9674], ["O", 0.9009, 0.455, 0.7067], ["O", 0.1997, 0.3116, 0.835], ["Ba", 0.6225, 0.3126, 0.6868], ["Ba", 0.953, 0.2804, 0.9309], ["Ti", 0.0775, 0.4511, 0.7079], ["Ba", 0.3882, 0.603, 0.7456], ["O", 0.5944, 0.3146, 0.7418], ["O", 0.1202, 0.7658, 0.8916], ["Ba", 0.1179, 0.1651, 0.7253], ["Ti", 0.7936, 0.3122, 0.8657], ["O", 0.0007, 0.4944, 0.9648], ["O", 0.3433, 0.1748, 0.9669], ["O", 0.8386, 0.0147, 0.9014], ["O", 0.1003, 0.3429, 0.682], ["O", 0.4982, 0.0043, 0.5991], ["O", 0.0338, 0.6499, 0.832], ["Ti", 0.3433, 0.0125, 0.6141], ["O", 0.8259, 0.45, 0.6475], ["O", 0.8391, 0.1893, 0.5985], ["O", 0.1715, 0.3271, 0.964], ["O", 0.1616, 0.8397, 0.9636], ["O", 0.772, 0.6254, 0.8113], ["O", 0.9865, 0.0021, 0.9662], ["Ti", 0.5197, 0.6574, 0.6191], ["O", 0.5474, 0.8111, 0.9041], ["Ti", 0.417, 0.2108, 0.7589], ["O", 0.828, 0.0239, 0.7333], ["Ba", 0.7171, 0.8588, 0.9479], ["O", 0.4189, 0.621, 0.6514], ["O", 0.6651, 0.3328, 0.9651], ["Ti", 0.7115, 0.9429, 0.7017], ["O", 0.9924, 0.7399, 0.7317], ["O", 0.1715, 0.3571, 0.6002], ["O", 0.6548, 0.3245, 0.598], ["Ba", 0.9321, 0.8416, 0.6401], ["Ba", 0.6471, 0.6394, 0.8541], ["O", 0.745, 0.6099, 0.6943], ["Ti", 0.7989, 0.9435, 0.7691], ["O", 0.0116, 0.0125, 0.6012], ["Ba", 0.4275, 0.1771, 0.8567], ["O", 0.8722, 0.4086, 0.8961], ["O", 0.2971, 0.7163, 0.7821], ["O", 0.3594, 0.6732, 0.6], ["O", 0.227, 0.6307, 0.706], ["O", 0.4897, 0.4982, 0.5993], ["Ba", 0.5019, 0.9132, 0.809], ["O", 0.9619, 0.9567, 0.7819], ["Ti", 0.5722, 0.609, 0.6771], ["Ti", 0.1767, 0.7242, 0.8597], ["O", 0.8276, 0.9721, 0.6737], ["O", 0.4269, 0.4457, 0.8744], ["O", 0.4564, 0.4213, 0.6817]]}, "structure_after_r2scan": {"lattice_angstrom": [[9.228, 5.328, 0.0], [-9.228, 5.328, 0.0], [0.0, 0.0, 48.453]], "sites_fractional": [["Si", 0.001, 0.4988, 0.5639], ["Si", 0.166, 0.8317, 0.5663], ["Si", 0.9997, 0.003, 0.5691], ["Si", 0.1666, 0.3378, 0.5675], ["Si", 0.3381, 0.667, 0.5661], ["Si", 0.3312, 0.1667, 0.5648], ["Si", 0.4978, 0.4978, 0.5646], ["Si", 0.6674, 0.8345, 0.5655], ["Si", 0.5038, 0.9999, 0.5647], ["Si", 0.6605, 0.3271, 0.5641], ["Si", 0.8324, 0.6655, 0.565], ["Si", 0.8358, 0.1722, 0.5663], ["C", 0.1695, 0.6676, 0.5535], ["C", 0.3335, 0.9991, 0.5531], ["C", 0.1653, 0.1681, 0.554], ["C", 0.3337, 0.5005, 0.5524], ["C", 0.5012, 0.8337, 0.5524], ["C", 0.4974, 0.3319, 0.5522], ["C", 0.6665, 0.6664, 0.5528], ["C", 0.8343, 0.0018, 0.5539], ["C", 0.6664, 0.1656, 0.552], ["C", 0.8311, 0.4975, 0.5523], ["C", 0.0004, 0.8344, 0.5541], ["C", 0.0018, 0.3346, 0.5521], ["Si", 0.1676, 0.6669, 0.5139], ["Si", 0.333, 0.9995, 0.5137], ["Si", 0.1658, 0.167, 0.5145], ["Si", 0.3329, 0.4998, 0.5138], ["Si", 0.5003, 0.8333, 0.5136], ["Si", 0.499, 0.333, 0.5133], ["Si", 0.6666, 0.6668, 0.5136], ["Si", 0.8338, 0.0004, 0.5145], ["Si", 0.6667, 0.1662, 0.5134], ["Si", 0.8327, 0.4991, 0.5134], ["Si", 0.0002, 0.834, 0.5144], ["Si", 0.0006, 0.3332, 0.5137], ["C", 0.1667, 0.5, 0.5007], ["C", 0.3333, 0.8333, 0.5007], ["C", 0.1667, 1.0, 0.5007], ["C", 0.3333, 0.3333, 0.5007], ["C", 0.5, 0.6667, 0.5007], ["C", 0.5, 0.1667, 0.5007], ["C", 0.6667, 0.5, 0.5007], ["C", 0.8333, 0.8333, 0.5007], ["C", 0.6667, 1.0, 0.5007], ["C", 0.8333, 0.3333, 0.5007], ["C", 0.0, 0.6667, 0.5007], ["C", 0.0, 0.1667, 0.5007], ["Si", 0.1667, 0.5, 0.4617], ["Si", 0.3333, 0.8333, 0.4617], ["Si", 0.1667, 1.0, 0.4617], ["Si", 0.3333, 0.3333, 0.4617], ["Si", 0.5, 0.6667, 0.4617], ["Si", 0.5, 0.1667, 0.4617], ["Si", 0.6667, 0.5, 0.4617], ["Si", 0.8333, 0.8333, 0.4617], ["Si", 0.6667, 1.0, 0.4617], ["Si", 0.8333, 0.3333, 0.4617], ["Si", 0.0, 0.6667, 0.4617], ["Si", 0.0, 0.1667, 0.4617], ["C", 0.1667, 0.6667, 0.4486], ["C", 0.3333, 0.0, 0.4486], ["C", 0.1667, 0.1667, 0.4486], ["C", 0.3333, 0.5, 0.4486], ["C", 0.5, 0.8333, 0.4486], ["C", 0.5, 0.3333, 0.4486], ["C", 0.6667, 0.6667, 0.4486], ["C", 0.8333, 0.0, 0.4486], ["C", 0.6667, 0.1667, 0.4486], ["C", 0.8333, 0.5, 0.4486], ["C", 0.0, 0.8333, 0.4486], ["C", 0.0, 0.3333, 0.4486], ["Si", 0.1667, 0.6667, 0.4097], ["Si", 0.3333, 0.0, 0.4097], ["Si", 0.1667, 0.1667, 0.4097], ["Si", 0.3333, 0.5, 0.4097], ["Si", 0.5, 0.8333, 0.4097], ["Si", 0.5, 0.3333, 0.4097], ["Si", 0.6667, 0.6667, 0.4097], ["Si", 0.8333, 0.0, 0.4097], ["Si", 0.6667, 0.1667, 0.4097], ["Si", 0.8333, 0.5, 0.4097], ["Si", 0.0, 0.8333, 0.4097], ["Si", 0.0, 0.3333, 0.4097], ["C", 1.0, 0.5, 0.3968], ["C", 0.1667, 0.8333, 0.3968], ["C", 0.0, 0.0, 0.3968], ["C", 0.1667, 0.3333, 0.3968], ["C", 0.3333, 0.6667, 0.3968], ["C", 0.3333, 0.1667, 0.3968], ["C", 0.5, 0.5, 0.3968], ["C", 0.6667, 0.8333, 0.3968], ["C", 0.5, 1.0, 0.3968], ["C", 0.6667, 0.3333, 0.3968], ["C", 0.8333, 0.6667, 0.3968], ["C", 0.8333, 0.1667, 0.3968], ["Si", 1.0, 0.5, 0.3577], ["Si", 0.1667, 0.8333, 0.3577], ["Si", 0.0, 0.0, 0.3577], ["Si", 0.1667, 0.3333, 0.3577], ["Si", 0.3333, 0.6667, 0.3577], ["Si", 0.3333, 0.1667, 0.3577], ["Si", 0.5, 0.5, 0.3577], ["Si", 0.6667, 0.8333, 0.3577], ["Si", 0.5, 1.0, 0.3577], ["Si", 0.6667, 0.3333, 0.3577], ["Si", 0.8333, 0.6667, 0.3577], ["Si", 0.8333, 0.1667, 0.3577], ["C", 0.1667, 0.6667, 0.3447], ["C", 0.3333, 0.0, 0.3447], ["C", 0.1667, 0.1667, 0.3447], ["C", 0.3333, 0.5, 0.3447], ["C", 0.5, 0.8333, 0.3447], ["C", 0.5, 0.3333, 0.3447], ["C", 0.6667, 0.6667, 0.3447], ["C", 0.8333, 0.0, 0.3447], ["C", 0.6667, 0.1667, 0.3447], ["C", 0.8333, 0.5, 0.3447], ["C", 0.0, 0.8333, 0.3447], ["C", 0.0, 0.3333, 0.3447], ["H", 0.1667, 0.6667, 0.3226], ["H", 0.3333, 0.0, 0.3226], ["H", 0.1667, 0.1667, 0.3226], ["H", 0.3333, 0.5, 0.3226], ["H", 0.5, 0.8333, 0.3226], ["H", 0.5, 0.3333, 0.3226], ["H", 0.6667, 0.6667, 0.3226], ["H", 0.8333, 0.0, 0.3226], ["H", 0.6667, 0.1667, 0.3226], ["H", 0.8333, 0.5, 0.3226], ["H", 0.0, 0.8333, 0.3226], ["H", 0.0, 0.3333, 0.3226], ["Si", 0.0015, 0.4979, 0.9978], ["Si", 0.164, 0.8331, 0.997], ["Si", 0.0003, 0.9991, 0.9996], ["Si", 0.1664, 0.3309, 0.9975], ["Si", 0.3339, 0.6654, 0.9977], ["Si", 0.3341, 0.1685, 0.0013], ["Si", 0.5006, 0.5012, 0.999], ["Si", 0.6655, 0.833, 0.0114], ["Si", 0.4995, 0.0043, 0.0007], ["Si", 0.6695, 0.3376, 0.9996], ["Si", 0.8349, 0.6728, 0.9992], ["Si", 0.8255, 0.1596, 0.9995], ["C", 0.1677, 0.667, 0.0111], ["C", 0.3312, 0.9989, 0.0127], ["C", 0.1665, 0.1667, 0.0125], ["C", 0.3324, 0.4994, 0.0118], ["C", 0.4982, 0.8353, 0.0127], ["C", 0.5019, 0.3356, 0.0129], ["C", 0.6658, 0.6658, 0.0142], ["C", 0.8343, 0.9997, 0.0143], ["C", 0.6656, 0.169, 0.0132], ["C", 0.8357, 0.5036, 0.0116], ["C", 0.0015, 0.8347, 0.0128], ["C", 0.9976, 0.329, 0.0114], ["Si", 0.1662, 0.666, 0.0506], ["Si", 0.3322, 0.9996, 0.0516], ["Si", 0.1668, 0.1666, 0.0515], ["Si", 0.3319, 0.4989, 0.051], ["Si", 0.4979, 0.8335, 0.0529], ["Si", 0.5001, 0.3336, 0.0517], ["Si", 0.6666, 0.6651, 0.0531], ["Si", 0.8352, 0.0011, 0.0532], ["Si", 0.6665, 0.168, 0.0519], ["Si", 0.8344, 0.5007, 0.0511], ["Si", 0.0012, 0.8334, 0.0514], ["Si", 0.9997, 0.3329, 0.0508], ["C", 0.1667, 0.5, 0.0648], ["C", 0.3333, 0.8333, 0.0648], ["C", 0.1667, 1.0, 0.0648], ["C", 0.3333, 0.3333, 0.0648], ["C", 0.5, 0.6667, 0.0648], ["C", 0.5, 0.1667, 0.0648], ["C", 0.6667, 0.5, 0.0648], ["C", 0.8333, 0.8333, 0.0648], ["C", 0.6667, 1.0, 0.0648], ["C", 0.8333, 0.3333, 0.0648], ["C", 0.0, 0.6667, 0.0648], ["C", 0.0, 0.1667, 0.0648], ["Si", 0.1667, 0.5, 0.1039], ["Si", 0.3333, 0.8333, 0.1039], ["Si", 0.1667, 1.0, 0.1039], ["Si", 0.3333, 0.3333, 0.1039], ["Si", 0.5, 0.6667, 0.1039], ["Si", 0.5, 0.1667, 0.1039], ["Si", 0.6667, 0.5, 0.1039], ["Si", 0.8333, 0.8333, 0.1039], ["Si", 0.6667, 1.0, 0.1039], ["Si", 0.8333, 0.3333, 0.1039], ["Si", 0.0, 0.6667, 0.1039], ["Si", 0.0, 0.1667, 0.1039], ["C", 0.1667, 0.6667, 0.1169], ["C", 0.3333, 0.0, 0.1169], ["C", 0.1667, 0.1667, 0.1169], ["C", 0.3333, 0.5, 0.1169], ["C", 0.5, 0.8333, 0.1169], ["C", 0.5, 0.3333, 0.1169], ["C", 0.6667, 0.6667, 0.1169], ["C", 0.8333, 0.0, 0.1169], ["C", 0.6667, 0.1667, 0.1169], ["C", 0.8333, 0.5, 0.1169], ["C", 0.0, 0.8333, 0.1169], ["C", 0.0, 0.3333, 0.1169], ["Si", 0.1667, 0.6667, 0.1559], ["Si", 0.3333, 0.0, 0.1559], ["Si", 0.1667, 0.1667, 0.1559], ["Si", 0.3333, 0.5, 0.1559], ["Si", 0.5, 0.8333, 0.1559], ["Si", 0.5, 0.3333, 0.1559], ["Si", 0.6667, 0.6667, 0.1559], ["Si", 0.8333, 0.0, 0.1559], ["Si", 0.6667, 0.1667, 0.1559], ["Si", 0.8333, 0.5, 0.1559], ["Si", 0.0, 0.8333, 0.1559], ["Si", 0.0, 0.3333, 0.1559], ["C", 1.0, 0.5, 0.1688], ["C", 0.1667, 0.8333, 0.1688], ["C", 0.0, 0.0, 0.1688], ["C", 0.1667, 0.3333, 0.1688], ["C", 0.3333, 0.6667, 0.1688], ["C", 0.3333, 0.1667, 0.1688], ["C", 0.5, 0.5, 0.1688], ["C", 0.6667, 0.8333, 0.1688], ["C", 0.5, 1.0, 0.1688], ["C", 0.6667, 0.3333, 0.1688], ["C", 0.8333, 0.6667, 0.1688], ["C", 0.8333, 0.1667, 0.1688], ["Si", 1.0, 0.5, 0.2079], ["Si", 0.1667, 0.8333, 0.2079], ["Si", 0.0, 0.0, 0.2079], ["Si", 0.1667, 0.3333, 0.2079], ["Si", 0.3333, 0.6667, 0.2079], ["Si", 0.3333, 0.1667, 0.2079], ["Si", 0.5, 0.5, 0.2079], ["Si", 0.6667, 0.8333, 0.2079], ["Si", 0.5, 1.0, 0.2079], ["Si", 0.6667, 0.3333, 0.2079], ["Si", 0.8333, 0.6667, 0.2079], ["Si", 0.8333, 0.1667, 0.2079], ["C", 0.1667, 0.6667, 0.2209], ["C", 0.3333, 0.0, 0.2209], ["C", 0.1667, 0.1667, 0.2209], ["C", 0.3333, 0.5, 0.2209], ["C", 0.5, 0.8333, 0.2209], ["C", 0.5, 0.3333, 0.2209], ["C", 0.6667, 0.6667, 0.2209], ["C", 0.8333, 0.0, 0.2209], ["C", 0.6667, 0.1667, 0.2209], ["C", 0.8333, 0.5, 0.2209], ["C", 0.0, 0.8333, 0.2209], ["C", 0.0, 0.3333, 0.2209], ["H", 0.1667, 0.6667, 0.243], ["H", 0.3333, 0.0, 0.243], ["H", 0.1667, 0.1667, 0.243], ["H", 0.3333, 0.5, 0.243], ["H", 0.5, 0.8333, 0.243], ["H", 0.5, 0.3333, 0.243], ["H", 0.6667, 0.6667, 0.243], ["H", 0.8333, 0.0, 0.243], ["H", 0.6667, 0.1667, 0.243], ["H", 0.8333, 0.5, 0.243], ["H", 0.0, 0.8333, 0.243], ["H", 0.0, 0.3333, 0.243], ["Ba", 0.9189, 0.0606, 0.8338], ["O", 0.8286, 0.6475, 0.5991], ["O", 0.0632, 0.7564, 0.682], ["Ti", 0.2484, 0.387, 0.8641], ["O", 0.2426, 0.5575, 0.8523], ["O", 0.857, 0.398, 0.7859], ["Ti", 0.6671, 0.9044, 0.8833], ["Ba", 0.2551, 0.2733, 0.6389], ["O", 0.6448, 0.059, 0.8712], ["Ba", 0.1513, 0.551, 0.6396], ["O", 0.431, 0.124, 0.9165], ["O", 0.39, 0.0864, 0.7902], ["O", 0.5228, 0.5172, 0.9663], ["O", 0.6634, 0.3319, 0.8461], ["O", 0.3566, 0.027, 0.6502], ["O", 0.3541, 0.3133, 0.7566], ["O", 0.6672, 0.6814, 0.644], ["O", 0.6747, 0.8232, 0.8509], ["O", 0.7505, 0.0206, 0.7907], ["O", 0.0735, 0.3416, 0.7386], ["Ba", 0.1484, 0.0728, 0.9287], ["O", 0.654, 0.8227, 0.5996], ["O", 0.3371, 0.1589, 0.5993], ["O", 0.3596, 0.6826, 0.9647], ["O", 0.5702, 0.7268, 0.7017], ["Ba", 0.7387, 0.0335, 0.6351], ["Ti", 0.8187, 0.4766, 0.6117], ["Ba", 0.1212, 0.4286, 0.7987], ["O", 0.2828, 0.8568, 0.8424], ["Ba", 0.3257, 0.827, 0.9263], ["Ti", 0.8305, 0.4461, 0.8195], ["Ti", 0.5016, 0.1731, 0.9498], ["O", 0.4945, 0.0127, 0.9661], ["O", 0.6481, 0.0323, 0.6955], ["Ba", 0.3276, 0.8812, 0.6988], ["O", 0.1553, 0.2972, 0.8954], ["Ba", 0.6944, 0.5203, 0.7604], ["O", 0.6275, 0.7245, 0.7728], ["Ba", 0.9048, 0.5875, 0.9313], ["O", 0.8955, 0.3048, 0.8415], ["O", 0.2607, 0.0194, 0.7354], ["Ba", 0.7755, 0.1997, 0.7494], ["O", 0.9932, 0.5053, 0.5979], ["Ba", 0.3675, 0.4982, 0.9301], ["O", 0.1808, 0.8406, 0.6012], ["Ba", 0.1319, 0.816, 0.7809], ["Ti", 0.9215, 0.6316, 0.7044], ["O", 0.8231, 0.6895, 0.9666], ["O", 0.7934, 0.1174, 0.9673], ["O", 0.8956, 0.4397, 0.7072], ["O", 0.1905, 0.2587, 0.8359], ["Ba", 0.6322, 0.2986, 0.6834], ["Ba", 0.9523, 0.2709, 0.9312], ["Ti", 0.0682, 0.4293, 0.7067], ["Ba", 0.3826, 0.5738, 0.7436], ["O", 0.5715, 0.247, 0.7384], ["O", 0.1085, 0.6978, 0.8899], ["Ba", 0.1026, 0.129, 0.7179], ["Ti", 0.7554, 0.2587, 0.8673], ["O", 0.0006, 0.4891, 0.9643], ["O", 0.3477, 0.1734, 0.9668], ["O", 0.8369, 0.9683, 0.901], ["O", 0.0861, 0.3272, 0.6788], ["O", 0.5035, 0.0008, 0.5994], ["O", 0.0119, 0.602, 0.8295], ["Ti", 0.3471, 0.0051, 0.6143], ["O", 0.8421, 0.4773, 0.6469], ["O", 0.8368, 0.1921, 0.5989], ["O", 0.1708, 0.3238, 0.964], ["O", 0.1611, 0.839, 0.9635], ["O", 0.7439, 0.5481, 0.8115], ["O", 0.9839, 0.0008, 0.9665], ["Ti", 0.5124, 0.6484, 0.6185], ["O", 0.534, 0.7764, 0.9068], ["Ti", 0.3961, 0.1686, 0.7565], ["O", 0.8265, 0.9785, 0.7359], ["Ba", 0.7124, 0.847, 0.9502], ["O", 0.4061, 0.5867, 0.6504], ["O", 0.6655, 0.3309, 0.965], ["Ti", 0.7251, 0.9192, 0.7023], ["O", 0.9475, 0.6966, 0.7388], ["O", 0.1701, 0.3556, 0.6005], ["O", 0.6532, 0.3248, 0.5982], ["Ba", 0.9451, 0.8207, 0.641], ["Ba", 0.6819, 0.5933, 0.8586], ["O", 0.737, 0.5909, 0.6941], ["Ti", 0.7906, 0.8973, 0.7724], ["O", 0.0001, 0.0044, 0.6025], ["Ba", 0.384, 0.1529, 0.8412], ["O", 0.8127, 0.3572, 0.8984], ["O", 0.2852, 0.6717, 0.7813], ["O", 0.3589, 0.6702, 0.6], ["O", 0.2205, 0.6079, 0.706], ["O", 0.4933, 0.495, 0.599], ["Ba", 0.4878, 0.8425, 0.8124], ["O", 0.9442, 0.9154, 0.7907], ["Ti", 0.569, 0.5922, 0.6758], ["Ti", 0.161, 0.6801, 0.8557], ["O", 0.8664, 0.9646, 0.6782], ["O", 0.4291, 0.4268, 0.871], ["O", 0.4607, 0.3994, 0.6782]]}, "definitions": "The barrier for holes is the channel's valence edge less the insulator's, and that for electrons is the insulator's conduction edge less the channel's. By our own rule, the glass's valence edge passes over one filled level for every 20 anions, which in oxides usually puts it 0.2 to 0.7 eV under the highest, and with nitrogen can put it further. Its conduction edge passes over up to as many empty levels that are spread over fewer than ten atoms.", "run_times": ["r²SCAN and HSE06 on the channel's crystal (8 atoms): 8 s on 16 vCPUs (Intel Xeon).", "melt, quench and vibrations of the glass with PET-MAD, 6 runs (96 atoms): 1,860 to 1,978 s each on 4 vCPUs (AMD EPYC).", "r²SCAN relaxation of the glass in the DFT code, 6 runs (96 atoms): 281 to 970 s each on 16 vCPUs (AMD EPYC, Intel Xeon).", "levels of the glass in the DFT code, once with HSE06 and twice with dielectric-dependent PBE0, 6 runs (96 atoms): 340 to 769 s each on 16 vCPUs (AMD EPYC, Intel Xeon).", "melt and quench of the insulator on the channel with PET-MAD, 10 runs (269 atoms): 822 to 2,001 s each on 16 vCPUs (AMD EPYC, Intel Xeon).", "r²SCAN relaxation of the stack in the DFT code, 10 runs (365 atoms): 262 to 728 s each on 16 vCPUs (AMD EPYC, Intel Xeon)."]}